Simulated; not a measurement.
{"formula": "Sr4Ta2O9", "space_group": "P6_3/m", "property": "point defect", "of": {"defect": "Ti on Ta's site"}, "method": {"name": "HSE06 supercell at one k-point, with the atoms held where r²SCAN left them after a search in PBEsol, and corrected for its size", "program": "VASP 6.6.1, with our DFT code for the band gap and the permittivities, and pydefect 0.10.1 for the correction"}, "notes": ["Charges from +1 to −2 were calculated, in a supercell of 90 atoms whose images lie 10.2 Å apart. There, at one mean-value k-point, away from Γ, VASP relaxed twelve defect structures with PBEsol, and then, with r²SCAN, the best at each charge that the defect held. A relaxation stops, often at its first step in the second functional, once it is predicted to gain under 4 meV more in the first or 8 meV in the second, and that gain is counted. One that runs out of steps may have up to 50 meV left. The size correction (after Kumagai and Oba) uses a static permittivity of 15 to 24 by axis.", "Where Ti has a partly filled d or f shell, its levels are less sure, since its structures and spins come from semilocal functionals, and a hybrid too can misplace such a shell.", "This Ti has no valence electron left to give once the defect's charge is −1, so at +1 the further holes are on the host's atoms. Only the nearest neighbours are listed, so longer bonds may be left out.", "The remaining notes are on the crystal's structure and ground state.", "In a wide-gap oxide of Ti, V, Nb, Ta, Mo or W, the gap in r²SCAN is typically 0 to 15% below the measured edge of absorption, by our tests."], "caution": "Some of these results are doubtful; see the notes after them.", "values": {"host_band_gap_eV": 5.89, "stable_charges": [1, -1, -2], "transition_levels": [{"charges": "+1/-1", "above_valence_band_eV": 1.4, "below_conduction_band_eV": 4.49}, {"charges": "-1/-2", "above_valence_band_eV": 5.22, "below_conduction_band_eV": 0.67}]}, "structure": {"cell": {"a": 5.885, "c": 15.69}, "sites": [["Sr", "2a", 0, 0, 0.25], ["Sr", "2b", 0, 0, 0], ["Sr", "4f", "1/3", "2/3", 0.1375], ["Ta", "4f", "1/3", "2/3", 0.6548], ["O", "6h", 0.4495, 0.04, 0.25], ["O", "12i", 0.0823, 0.3506, 0.6029]], "relaxed_in": "r²SCAN", "starting_structure": "a calculated one from the Alexandria database"}, "ground_state": {"method": "r²SCAN", "program": "our DFT code", "energy_above_hull_meV_per_atom": 7, "magnetic_order": "none"}, "notes_on_the_results": {"notes": ["VASP then ran HSE06 on four of the defect's structures and on the perfect cell, with the atoms held. Those are the states that were stable in r²SCAN or might become so, with any other spin that lay lowest in PBEsol but that neither of the two could hold, and the hybrid hasn't tested any other charge. The valence-band top is the perfect cell's highest level, moved by r²SCAN's step from its k-point to the true top, and the gap of 5.9 eV is HSE06's by our DFT code. These values leave out spin–orbit coupling, which narrows the ground state's gap by 0.03 eV.", "As the Fermi level rises through the gap, the defect's charge goes from +1 to −1, then −2. (+1/−1) lies 1.40 eV above the valence-band top and 4.49 eV below the conduction-band bottom. It takes more than one electron at once (negative U), and there the charge 0 lies 0.34 eV higher. (−1/−2) lies 5.22 eV above the valence-band top and 0.67 eV below the conduction-band bottom.", "Counting from the valence-band top, the study from r²SCAN's energies, in the same gap, has (+1/−1) at 1.31 eV; (−1/−2) at 5.30 eV.", "At a charge of −1, it has 6 O at 1.86 to 2.21 Å, where Ta had 6 O at 1.89 to 2.15 Å, and one Sr atom has moved 1.3 Å towards the defect's site. At a charge of −2, with one unpaired electron and 80% of the atoms' spin on one Ti, it has 6 O at 1.95 to 2.19 Å, where Ta had 6 O at 1.89 to 2.15 Å, and one Sr atom has moved 1.6 Å towards the defect's site. At a charge of +1, it has 5 O at 1.76 to 2.02 Å, where Ta had 6 O at 1.89 to 2.15 Å (of which 1 O is now 2.48 Å away), and lies 0.4 Å off the site, and one O atom has moved 1.1 Å off its site, and two O have formed a bond of 1.50 Å.", "In the study in r²SCAN, the last electron at a charge of −2 is bound hardly more deeply, if at all, than one that traps itself in the perfect crystal, which gains 0.85 eV with its self-interaction avoided. So it may belong or pass to the host, and that charge may not be stable. In such a compound of Ta, HSE06's gap may be too wide as well as too narrow, and the levels' depths err with it.", "The remaining notes are on the crystal's structure and ground state.", "The crystal lies 7 meV per atom above another structure of this formula, one from Alexandria in space group P2_1/c."], "on_the_method": {"known_error": "Only two deep acceptors' levels were checked, which were 0.06 and 0.13 eV deeper than measured."}}, "run_times": {"this_property": ["Our DFT code, HSE06 single point with band energies (30 atoms, 32 k-points, bands at 2 k-points): 2.7 min on 16 vCPUs (AMD EPYC).", "Our DFT code, r²SCAN single point with band energies (30 atoms, 50 k-points, bands at 4 k-points): 17 s on 4 vCPUs (AMD EPYC).", "Our DFT code, r²SCAN DFPT Γ-point phonons, permittivity and Born charges with their ground state (30 atoms, 32 k-points, further k-points of its own for the field's response): 62 s on 16 vCPUs (AMD EPYC).", "pydefect, finite-size charge corrections, 15 runs: 2 to 3 s each on 4 vCPUs (AMD EPYC), summing to 42 s.", "Its runs, timed or not, include those on the perfect crystal, and the semilocal search for the defect's structures."]}}